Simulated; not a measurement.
{"defect": "a dangling bond on Si, backed by two Si and one Ge (a model of the Pb1 centre)", "passivant": "As in place of the Si", "place": "1.0 Å into the Si₀.₇₅Ge₀.₂₅ from interface 1, strained Si₀.₇₅Ge₀.₂₅(001) under SiO₂", "stack": "SiO₂ on strained Si₀.₇₅Ge₀.₂₅(001)", "series": ["one dangling bond's passivants (at H109, a dangling bond on Si, backed by two Si and one Ge (a model of the Pb1 centre)) in a stack of SiO₂ on strained Si₀.₇₅Ge₀.₂₅(001), by the passivant", "As in place of the Si on the dangling bonds in a stack of SiO₂ on strained Si₀.₇₅Ge₀.₂₅(001)"], "model": "The clean cell has 208 atoms and is 10.9 × 10.9 Å in the plane. It repeats 18 Å of Si₀.₇₅Ge₀.₂₅ and 12 Å of amorphous SiO₂, with no vacuum. In the plane the Si₀.₇₅Ge₀.₂₅ has r²SCAN's lattice constant of Si (a = 5.444 Å). The alloy is ordered, but its atoms that bond to the film's anions are all Si, and so are those that bear H. Its band edges are those of a 16-atom cell of another order, which in r²SCAN lay within 0.06 eV (about 10% of the gap) of the mean of six random 64-atom ones. The film is one small, fully bonded network of about 2.2 g/cm³, which stands in for the glass. The channel's atoms with one, two and three bonds to O number 2, 5 and 2 at interface 1, and 2, 5 and 0 at interface 2. The cell has the bonds of a model of SiO₂ on Si(001). That is one of 48 networks that were annealed by switching bonds under a model of springs, with six H atoms on chosen sorts of site. The learned potential PET-MAD relaxed the lowest, and r²SCAN chose among eight for a low energy, a clean gap, a small field in the channel and a usual density. The cell was aged until 47 anneals and pushes with PET-MAD proposed nothing that r²SCAN put 0.01 eV lower. r²SCAN then relaxed its atoms and its period. A real interface has many local structures, and this is only one. The disorder of so small a cell leaves a built-in field of about 0.5 V/nm in the film, in HSE06, which shifts its levels with depth. The alloy's order has two planes of pure Si and two of half Ge in turn, which a trend with depth will follow. The three planes beside interface 2 have no Ge.", "method": "Plane-wave PAW DFT in our DFT code, with waves that fade out about a cutoff of 510 eV and end at 561, the one k-point (¼, ¼, ¼) and 0.01 eV of Gaussian smearing. The meta-GGA r²SCAN and the screened hybrid HSE06 each relaxed all the atoms, at a fixed lattice. The learned potential PET-MAD, which knows no charge, relaxed 12 starts of the bare defect and 15 with the passivant, and proposed their forms. Rough neutral single points, and then the relaxed states' orbitals, suggested which charges could be stable with the Fermi level between about -1.6 and 2.5 eV on HSE06's scale below. No charge past ±4 was tried, nor past ±2 in a cell that differs from the clean one only by an O atom or an added H. r²SCAN relaxed the likeliest forms, and any that were built by rule, with the charge +1, 0 or −1 when bare and +2 or 0 with the passivant. HSE06 relaxed the lowest of them, and further starts. Each charge's lowest state was then solved again with a free spin and a search for lower electronic states. A charge counts only if it stays at the defect, and its periodic images are removed by this study's own solution of Komsa and Pasquarello's model for layered dielectrics. The single points are only of the charges that HSE06 holds. So small a cell can't show a shallow level. A layer's band edges are calculated apart, in the same functional on a k-mesh, and lined up by the potential at its inner atoms. They are the bulk material's, and lack a thin layer's confinement, though a monolayer's are those of the lone sheet. A crystal's have r²SCAN's shift from spin–orbit coupling, which nothing else has, and a glass's lie in the tails of its bands. No energy has vibrations or temperature.", "known_errors": "Against 10 measured activation energies of H₂'s reaction with dangling bonds and of the H's loss, with zero-point terms, HSE06 was 0.35 eV off on average (16% of their size). That missed our marks, but beat predicting no change between like cases. The others' mean misses were: HISS 0.36 eV (17%), r²SCAN 0.39 eV (18%). At the Si and Ge of a channel, its barriers counted from H₂ in the gas were on average 0.33 eV too low (21%), and its energies to free an H atom 0.48 eV too high (18%). Some of the measured barriers count from H₂ dissolved in the oxide, which could move that first error by 0.1 eV (6%) either way. Those are all in Si, SiGe, SiC or SiO₂, and no other material's, passivant's or step's energy was checked. r²SCAN's anharmonic X–H stretches were on average 2.6% from 12 measured ones, some of them on free surfaces. That failed our check, as it did no better between like cases than predicting no change. Against 10 measured levels of dangling bonds at Si and SiC under SiO₂, HSE06 was 0.58 eV off on average (28% of the gap). That failed our check, as it did no better between like cases than predicting no change. On Si its +1/0 levels were on average 0.31 eV too low (28%), and its 0/−1 levels 0.13 eV too high (12%). On SiC those of a C adatom over a second-layer C, which may not be the measured centre, were 2.01 eV too high (62%). Against 46 measured levels of main-group defects in bulk crystals, placed in the middle of such stacks' channels, HSE06 gave a value for 43, and was 0.13 eV off on average (7% of the gap). That missed our marks, but beat predicting no change between like cases. Against 24 measured levels of transition metals placed likewise, HSE06 was 0.18 eV off on average (13% of the gap). That passed our check. Against 9 measured levels in insulators, which are less surely assigned, HSE06 gave a value for 7, and was 0.54 eV off on average (8% of the insulator's calculated gap), mostly too low. That missed our marks, but beat predicting no change between like cases. Against 36 measured valence offsets at insulators, HSE06 was 0.73 eV off on average (36% of their size), mostly too low. That missed our marks, but beat predicting no change between like cases. HSE06's isotropic hyperfine couplings were a median of 22% from 9 measured ones. That missed our marks, but beat predicting no change between like cases. A 4×4 k-mesh moved r²SCAN's formation energies of seven defects by up to 0.03 eV (about 1%) in a stack on Si that is 12 Å wide, and a Si vacancy's by 0.18 eV (about 5%) in one of 11 Å. The search for forms had one round unless the method says two, and it can miss a lower one, above all in a glass. After one round, a harder search put some charge over 0.1 eV lower in r²SCAN in 18 of 70 random defects, by 0.55 eV on average (19% of those formation energies) and up to 1.3. After two, a third round did so in 8 of 50 others, by 0.47 eV on average (23% of those formation energies) and up to 1.0. A state with fewer than two unpaired electrons had our DFT code's light search for lower electronic states, and its standard one lowered none of 180 such states. In 139 defects, VASP's r²SCAN levels on the same structures differed by 0.02 eV on average (0.8% of the first layer's HSE06 gap). In 73 cases drawn at random, a wider search from another seed found a passivated form over 0.1 eV lower in r²SCAN for 21, by up to 3.44 eV (74% of its binding energy). In 69 cases, VASP's r²SCAN binding energy on the same structures differed by 0.03 eV on average (0.5%).", "notes": ["Bare: At a level outside the gap of Si₀.₇₅Ge₀.₂₅, one of the two charges would in time give its carrier to those bands. It stays at the defect here, since this thin cell's gap is wider or its own atoms hold it.", "With the passivant: Other charges were tried only in r²SCAN, which gave none that HSE06 took up. This cell can't show a shallow level."], "conventions": "Edges, levels and orbitals count from each functional's own valence edge of Si₀.₇₅Ge₀.₂₅, where that layer comes nearest to the bare defect. A built-in field makes that edge vary with depth, which moves any energy that changes the charge. A binding energy is what it takes to remove the passivant, and a reaction energy is negative where passivation gives energy off. A solid element has its r²SCAN structure, with rVV10 for As, a dense k-mesh, and no spin unless it's Cr, Mn, Fe, Co or Ni. An energy at an edge or at mid-gap has the Fermi level there in Si₀.₇₅Ge₀.₂₅, and each defect in its lowest held charge. Atoms keep their numbers in the clean stack, added ones follow those, and z runs across the layers. Each near atom is at its periodic image nearest the defect, so a bond may cross the cell's edge. An IAO charge is an atom's charge in our DFT code's intrinsic atomic orbitals.", "band_edges_eV": {"HSE06": {"Si₀.₇₅Ge₀.₂₅": {"valence": 0.0, "conduction": 0.91}, "amorphous SiO₂": {"valence": -3.74, "conduction": 3.73}}, "HISS": {"Si₀.₇₅Ge₀.₂₅": {"valence": 0.0, "conduction": 1.17}, "amorphous SiO₂": {"valence": -4.27, "conduction": 4.28}}, "TASK": {"Si₀.₇₅Ge₀.₂₅": {"valence": 0.0, "conduction": 0.84}, "amorphous SiO₂": {"valence": -3.57, "conduction": 4.93}}, "r²SCAN": {"Si₀.₇₅Ge₀.₂₅": {"valence": 0.0, "conduction": 0.57}, "amorphous SiO₂": {"valence": -3.14, "conduction": 3.22}}, "G₀W₀ from HSE06, in the bulk crystal, on HSE06's scale, with no like correction to the defect's levels": {"known_error": "G₀W₀'s edges aren't shown to be better than the hybrids'. It has no vertex terms or vibrations, its gap of Si is 1.41 eV, or 26% over the 1.12 measured at room temperature, and a start from r²SCAN made seven crystals' gaps 6 to 15% narrower.", "Si₀.₇₅Ge₀.₂₅": {"valence": -0.55, "conduction": 0.63}}}, "reaction_energy_at_mid-gap_eV": {"exchanging atoms with grey As and Si": {"HSE06": -1.41, "HISS": -1.49, "r²SCAN": -1.35}}, "effect on the gap of Si₀.₇₅Ge₀.₂₅": {"bare, it has a deep level in the gap; with the passivant, it is neutral across the gap": ["HSE06", "HISS", "r²SCAN"]}, "lowest_held_charges_as_the_Fermi_level_rises_through_that_gap": {"bare": {"HSE06": ["0", "−1"], "HISS": ["0", "−1"], "TASK": ["0", "−1"], "r²SCAN": ["0", "−1"]}, "passivated": {"HSE06": ["0"], "HISS": ["0"], "r²SCAN": ["0"]}}, "charge_transition_levels_eV": {"bare": {"+1/0": {"HSE06": -0.12, "HISS": -0.05, "TASK": -0.42, "r²SCAN": -0.34}, "0/−1": {"HSE06": 0.79, "HISS": 1.11, "TASK": 0.63, "r²SCAN": 0.56}}, "passivated": "No deep level was found."}, "agreement_of_the_functionals": {"all_give_the_reaction_with_the_elements_one_sign": true, "all_give_one_effect_on_the_gap": true}, "bare_at_mid-gap_in_HSE06": [{"charge": "0", "net_spin_moment_mu_B": 1, "atoms": [{"atom": "Si102", "bonds_angstrom": {"Si94": 2.317, "Si97": 2.336, "Ge91": 2.355}, "bond_angles_degrees": [108.2, 108.4, 113.1], "iao_charge": -0.09, "iao_charge_in_the_clean_stack": 0.02}], "largest_move_of_a_host_atom_angstrom": {"within 5 Å": 0.11, "beyond": 0.06}, "hirshfeld_spins": {"Si102": 0.57}, "hyperfine_couplings_MHz": [{"atom": "Si102", "isotope": "Si-29", "isotropic": -332.4, "principal_values": [-475.3, -261.7, -260.3]}, {"atom": "Si81", "isotope": "Si-29", "isotropic": -33.1, "principal_values": [-42.6, -29.4, -27.5]}, {"atom": "Si86", "isotope": "Si-29", "isotropic": -21.9, "principal_values": [-31.5, -17.6, -16.7]}, {"atom": "Si97", "isotope": "Si-29", "isotropic": -15.6, "principal_values": [-22.4, -13.3, -11.1]}], "localised_orbitals": [{"eV": -0.49, "spin": "up", "filling": 1.0, "share_on_the_near_atoms": 0.43, "largest_shares": {"Si102": 0.21, "Ge91": 0.04, "Si81": 0.04, "Si94": 0.03}}, {"eV": 1.13, "spin": "down", "filling": 0.0, "share_on_the_near_atoms": 0.51, "largest_shares": {"Si102": 0.27}}], "included_correction_for_periodic_images_eV": 0.0}], "passivated_in_HSE06": [{"charge": "0", "net_spin_moment_mu_B": 0, "atoms": [{"atom": "As209", "bonds_angstrom": {"Si97": 2.358, "Si94": 2.382, "Ge91": 2.438}, "bond_angles_degrees": [99.8, 100.1, 104.6], "iao_charge": -0.21}], "new_bonds_angstrom": {"Ge91–As209": 2.44, "Si94–As209": 2.38, "Si97–As209": 2.36}, "largest_move_of_a_host_atom_angstrom": {"within 5 Å": 0.19, "beyond": 0.05}, "included_correction_for_periodic_images_eV": 0.0, "near_atoms_angstrom": {"As209": [0.0, 0.0, 0.0], "Si97": [1.66, -1.66, 0.26], "Si94": [-1.47, -1.13, -1.49], "Ge91": [1.2, 1.59, -1.41], "O152": [-2.36, 0.68, 1.99], "O197": [1.2, -2.47, 1.58], "O108": [3.16, -1.03, 0.24], "O191": [-0.31, 2.64, 2.03], "O107": [1.92, -2.77, -0.88], "Si125": [-1.89, 2.23, 2.21], "Si101": [-2.59, -2.61, -0.05], "O171": [-3.09, -1.76, 1.25], "Si81": [2.55, 0.26, -2.82], "Si86": [-0.3, -2.5, -2.97], "Si99": [2.79, 2.78, -0.07], "Si85": [-2.9, 0.35, -2.67], "Si88": [-0.26, 3.01, -2.68]}}], "charges_tried_and_not_held_with_the_passivant": {"r²SCAN": {"+2": "the charge or a change of bonds went elsewhere in the stack"}}, "run_times": ["r²SCAN relaxation in our DFT code, 10 runs (207 to 208 atoms): 37 to 158 s each on 16 vCPUs (AMD EPYC).", "search of the defect's forms with the learned potential PET-MAD, 2 runs (207 atoms): 119 to 171 s each on 16 vCPUs (AMD EPYC, Intel Xeon).", "r²SCAN single point with a search for lower states in our DFT code, 4 runs (207 to 208 atoms): 97 to 159 s each on 16 vCPUs (AMD EPYC).", "r²SCAN rough single points on the proposed forms in our DFT code, 4 runs (207 atoms): 13 to 116 s each on 16 vCPUs (AMD EPYC, Intel Xeon 6975P-C).", "HSE06 relaxation in our DFT code, 4 runs (207 to 208 atoms): 185 to 458 s each on 16 vCPUs (AMD EPYC).", "HSE06 single point with a search for lower states in our DFT code, 2 runs (207 to 208 atoms): 32 to 34 s each on one H100.", "HSE06 single point with a search for lower states in our DFT code, 3 runs (207 atoms): 29 to 36 s each on one H200.", "HISS single point with a search for lower states in our DFT code, 4 runs (207 to 208 atoms): 46 to 76 s each on one H200.", "TASK single point with a search for lower states in our DFT code, 4 runs (207 to 208 atoms): 89 to 155 s each on 16 vCPUs (AMD EPYC).", "r²SCAN relaxation in our DFT code, 3 runs (207 atoms): 11 to 14 s each on one H100.", "r²SCAN single point with a search for lower states in our DFT code (207 atoms): 11 s on one H100.", "HSE06 relaxation in our DFT code (207 atoms): 17 s on one H100.", "HISS single point with a search for lower states in our DFT code (207 atoms): 45 s on one H100."]}